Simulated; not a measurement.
{"formula": "Sc2CoSi2", "space_group": "C2/m", "property": "shifts of the vibrations at Γ with pressure", "method": {"name": "harmonic modes at Γ, from force constants by displacements in r²SCAN, in cells with 2% less and more volume, with the shape and atoms relaxed, in the same magnetic order", "program": "The DFT code, with our own scripts for the modes and their slopes", "known_error": "In our only test on a metal, Sb, the slope was nearly twice the measured one, while in 14 insulators without moments, half of 62 measured slopes, all under 10 cm⁻¹ per GPa, were met within 0.4."}, "notes": ["A Grüneisen parameter is −d ln ν/d ln V, and a slope is that times the frequency over the bulk modulus, both at zero pressure and 0 K.", "In our tests, two codes' Grüneisen parameters differed by up to 0.15 for lines above 170 cm⁻¹, and mostly by up to 0.4 for those from 90 to 150, and none under 90 was compared. For a line near 90 cm⁻¹ that pressure softens fast, they were −5.9 and −4.4.", "In our tests on 20 non-magnetic metals in r²SCAN, 1.5 times the k-points along each axis changed the highest line's Grüneisen parameter by 3% or less in 18, and by 10 and 14% in the other two.", "The cell's angles change too, so the axes' changes needn't add up to the volume's.", "The k-points can move a metal's low modes far: in our tests a denser mesh raised one by half in one metal, and made a large imaginary one real in another.", "The remaining notes are on the crystal's structure and ground state.", "r²SCAN puts the magnetic metals Cr, Fe and Co too low in energy beside many of their compounds, so one that has been made can seem unstable, most of all where that element is among its competing phases.", "r²SCAN can give a metal moments that are too large, or that the real one lacks, and can choose the wrong order."], "caution": "Some of these results are doubtful; see the notes after them.", "values": {"highest_mode_slope_cm-1_per_GPa": 4.5, "highest_mode_gruneisen_parameter": 1.35, "least_gruneisen_parameter_of_modes_from_50_cm-1": 0.7, "modes": [{"frequency_cm-1": 134, "symmetry": "Bu", "allowed_in": "infrared", "gruneisen_parameter": 0.7, "slope_cm-1_per_GPa": 0.8, "kinetic_energy_and_motion": "Sc 41%, Si 30%, Co 29%"}, {"frequency_cm-1": 138, "symmetry": "Au", "allowed_in": "infrared", "gruneisen_parameter": 1.5, "slope_cm-1_per_GPa": 1.7, "kinetic_energy_and_motion": "Sc 47%, Co 34%, Si 19%"}, {"frequency_cm-1": 160, "symmetry": "Ag", "allowed_in": "Raman", "gruneisen_parameter": 0.9, "slope_cm-1_per_GPa": 1.2, "kinetic_energy_and_motion": "Sc 69%, Si 18%"}, {"frequency_cm-1": 165, "symmetry": "Bg", "allowed_in": "Raman", "gruneisen_parameter": 1.1, "slope_cm-1_per_GPa": 1.4, "kinetic_energy_and_motion": "Co 80%, Si 17%"}, {"frequency_cm-1": 173, "symmetry": "Ag", "allowed_in": "Raman", "gruneisen_parameter": 0.81, "slope_cm-1_per_GPa": 1.2, "kinetic_energy_and_motion": "Co 67%, Sc 26%"}, {"frequency_cm-1": 177, "symmetry": "Ag", "allowed_in": "Raman", "gruneisen_parameter": 0.92, "slope_cm-1_per_GPa": 1.3, "kinetic_energy_and_motion": "Sc 62%, Co 20%, Si 18%"}, {"frequency_cm-1": 192, "symmetry": "Bu", "allowed_in": "infrared", "gruneisen_parameter": 1.97, "slope_cm-1_per_GPa": 3.1, "kinetic_energy_and_motion": "Sc 73%, Co 19%"}, {"frequency_cm-1": 201, "symmetry": "Bg", "allowed_in": "Raman", "gruneisen_parameter": 1.77, "slope_cm-1_per_GPa": 2.9, "kinetic_energy_and_motion": "Sc 76%, Si 21%"}, {"frequency_cm-1": 204, "symmetry": "Ag", "allowed_in": "Raman", "gruneisen_parameter": 1.46, "slope_cm-1_per_GPa": 2.5, "kinetic_energy_and_motion": "Co 58%, Sc 35%"}, {"frequency_cm-1": 213, "symmetry": "Bu", "allowed_in": "infrared", "gruneisen_parameter": 1.57, "slope_cm-1_per_GPa": 2.8, "kinetic_energy_and_motion": "Sc 79%"}, {"frequency_cm-1": 218, "symmetry": "Bg", "allowed_in": "Raman", "gruneisen_parameter": 1.48, "slope_cm-1_per_GPa": 2.6, "kinetic_energy_and_motion": "Sc 97%"}, {"frequency_cm-1": 228, "symmetry": "Bu", "allowed_in": "infrared", "gruneisen_parameter": 1.46, "slope_cm-1_per_GPa": 2.7, "kinetic_energy_and_motion": "Co 49%, Sc 47%"}, {"frequency_cm-1": 228, "symmetry": "Ag", "allowed_in": "Raman", "gruneisen_parameter": 1.41, "slope_cm-1_per_GPa": 2.6, "kinetic_energy_and_motion": "Sc 63%, Co 25%"}, {"frequency_cm-1": 232, "symmetry": "Au", "allowed_in": "infrared", "gruneisen_parameter": 1.66, "slope_cm-1_per_GPa": 3.2, "kinetic_energy_and_motion": "Sc 80%, Co 17%"}, {"frequency_cm-1": 257, "symmetry": "Ag", "allowed_in": "Raman", "gruneisen_parameter": 1.48, "slope_cm-1_per_GPa": 3.1, "kinetic_energy_and_motion": "Sc 99%"}, {"frequency_cm-1": 292, "symmetry": "Bu", "allowed_in": "infrared", "gruneisen_parameter": 1.69, "slope_cm-1_per_GPa": 4.1, "kinetic_energy_and_motion": "Si 61%, Sc 38%"}, {"frequency_cm-1": 301, "symmetry": "Bu", "allowed_in": "infrared", "gruneisen_parameter": 1.55, "slope_cm-1_per_GPa": 3.8, "kinetic_energy_and_motion": "Si 89%"}, {"frequency_cm-1": 311, "symmetry": "Ag", "allowed_in": "Raman", "gruneisen_parameter": 1.6, "slope_cm-1_per_GPa": 4.1, "kinetic_energy_and_motion": "Si 75%, Sc 17%; stretches Co–Si"}, {"frequency_cm-1": 325, "symmetry": "Bu", "allowed_in": "infrared", "gruneisen_parameter": 1.44, "slope_cm-1_per_GPa": 3.9, "kinetic_energy_and_motion": "Si 71%, Co 21%; stretches Co–Si"}, {"frequency_cm-1": 329, "symmetry": "Bg", "allowed_in": "Raman", "gruneisen_parameter": 1.49, "slope_cm-1_per_GPa": 4.0, "kinetic_energy_and_motion": "Si 75%, Sc 25%"}, {"frequency_cm-1": 332, "symmetry": "Au", "allowed_in": "infrared", "gruneisen_parameter": 1.59, "slope_cm-1_per_GPa": 4.3, "kinetic_energy_and_motion": "Si 75%, Sc 23%"}, {"frequency_cm-1": 344, "symmetry": "Bu", "allowed_in": "infrared", "gruneisen_parameter": 1.57, "slope_cm-1_per_GPa": 4.5, "kinetic_energy_and_motion": "Si 73%, Sc 16%; stretches Co–Si"}, {"frequency_cm-1": 347, "symmetry": "Ag", "allowed_in": "Raman", "gruneisen_parameter": 1.31, "slope_cm-1_per_GPa": 3.7, "kinetic_energy_and_motion": "Si 86%; stretches Co–Si"}, {"frequency_cm-1": 370, "symmetry": "Ag", "allowed_in": "Raman", "gruneisen_parameter": 2.06, "slope_cm-1_per_GPa": 6.3, "kinetic_energy_and_motion": "Si 91%"}, {"frequency_cm-1": 391, "symmetry": "Ag", "allowed_in": "Raman", "gruneisen_parameter": 1.71, "slope_cm-1_per_GPa": 5.5, "kinetic_energy_and_motion": "Si 86%"}, {"frequency_cm-1": 403, "symmetry": "Au", "allowed_in": "infrared", "gruneisen_parameter": 1.5, "slope_cm-1_per_GPa": 5.0, "kinetic_energy_and_motion": "Si 75%, Co 19%; stretches Co–Si"}, {"frequency_cm-1": 410, "symmetry": "Bg", "allowed_in": "Raman", "gruneisen_parameter": 1.35, "slope_cm-1_per_GPa": 4.5, "kinetic_energy_and_motion": "Si 83%, Co 17%; stretches Co–Si"}], "bulk_modulus_GPa": 121, "percent_change_of_axes_for_1_percent_of_volume": {"a": 0.33, "b": 0.33, "c": 0.35}}, "structure": {"cell": {"a": 9.822, "b": 3.961, "c": 9.418, "beta": 118.83}, "sites": [["Sc", "4i", 0.0009, 0, 0.3284], ["Sc", "4i", 0.1852, 0, 0.103], ["Co", "4i", 0.2728, 0, 0.6256], ["Si", "4i", 0.3543, 0, 0.432], ["Si", "4i", 0.4915, 0, 0.1256]], "relaxed_in": "r²SCAN", "starting_structure": "a calculated one from the Materials Project"}, "ground_state": {"method": "r²SCAN", "program": "dft", "energy_above_hull_meV_per_atom": 2, "magnetic_order": "ferrimagnetic", "kind_of_order_is_decided_in_this_method": false}, "notes_on_the_results": {"notes": ["If it's really a metal, free electrons largely hide the infrared lines.", "A separate calculation of its harmonic spectrum, by frozen waves, found no imaginary mode at its own wavevectors.", "The remaining notes are on the crystal's structure and ground state.", "The magnetic order is undecided, since the lowest states are too close to rank with confidence.", "In its magnetic order, a distortion shifts atoms by up to 0.01 Å, which is averaged out in the structure that is given."]}, "run_times": {"this_property": ["r²SCAN relaxation in a fixed cell, 7 runs (20 atoms, 300 k-points, spin-polarised): from 82 s (2 steps) to 2.3 min (4 steps) on 16 vCPUs (AMD EPYC), summing to 13 min.", "r²SCAN finite-difference Γ-point phonons with their ground state, 3 runs (20 atoms, 300 k-points, spin-polarised): 83 min to 1.7 h each on 16 vCPUs (AMD EPYC), summing to 4.7 h.", "Together these used 79 vCPU-hours."]}}